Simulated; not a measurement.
{"title": "Selective deposition: the packing of a layer of OctSH [1-octanethiol] on bare TiN(100)", "series": [{"series": "Selective deposition: a layer of OctSH [1-octanethiol] on each surface", "what_changes": "the surface"}, {"series": "Selective deposition: a layer of each inhibitor on bare TiN(100)", "what_changes": "the inhibitor"}], "layer": "a layer of C₈H₁₇S from OctSH, held by S–Ti bonds", "equation": "OctSH → C₈H₁₇S* + ½ H₂", "notation": "A star marks what is bound to the surface.", "method": {"slab": "The slab was cut from the bulk crystal, with 4 atomic layers. The lowest 2 are held at the bulk's places. Its pattern was then repeated in a wider cell. For this record DFT relaxed all but the 80 held atoms of the slab's 160 (Ti₈₀N₈₀), in a periodic cell of 13.36 by 13.36 Å at 90° (1.78 nm²) that is 32.5 Å high.", "dft": "Plane-wave PAW DFT, with a cutoff of 510 eV (around which the plane waves fade out), a 2×2 mesh of k-points shifted from Γ by 0.5 and 0.5 of a step, Gaussian smearing of 0.2 eV and a dipole correction. Each gas is one molecule in a box, at the same cutoff. Structures were converged on r²SCAN+rVV10's own forces, nearly always to 0.04 eV/Å, and to 0.1 unless a doubt says otherwise, by our optimiser, in which a learned potential only chooses the next point. Each energy is then a single point with a search for lower electronic states, magnetic ones included. The values in optB88-vdW, rev-vdW-DF2 and RPBE are such single points on r²SCAN+rVV10's structures, and not those methods' own minima or saddles. RPBE has no dispersion term, so can put a state that dispersion binds, as it does a large adsorbed molecule, far too high.", "form": "Its form is the product of a first reaction on the clean face: scission of its S–H bond on the face's metal atoms. Our rule on r²SCAN+rVV10's rates picked it as the likeliest to last, of the forms that were calculated. The hydrogen that it leaves on the face is taken to go as H₂, with no barrier calculated. The fragment may well go on to lose more, which this layer leaves out.", "search": "Molecules were added one at a time, from 981 starts in all, which the potential PET-MAD (PET-MAD-S 1.6, learned from r²SCAN without spin), with D3(BJ) added, relaxed and ranked. The molecules could change their sites, and evenly spaced starts were tried too. The best were also annealed from 450 K with a second learned potential. At each listed coverage DFT took a few steps from the best few of each search, and relaxed the lowest. A lower packing may exist.", "lower_forms": "In r²SCAN+rVV10, the search for a precursor's reactions on this layer found the cell with 9 molecules 0.06 eV lower and the layer with a hole 0.18 eV lower. DFT relaxed each such form, in which molecules or protons have moved. The energies below are the lowest forms', but the structures, their other properties and the run times are the first search's. RPBE wasn't run on all those forms, so some energies lack it."}, "known_errors": ["This method's transition states missed our check against measurements: r²SCAN+rVV10 put 18 of 19, mostly of small molecules on silicon and metals, lower against the gas than experiments do, and was off by 0.38 eV on average (76% of their mean size, or 3.7 decades in a rate at 250 °C), and rev-vdW-DF2 by 0.30 eV (59%). A second check judged r²SCAN+rVV10's mean errors by pass marks that we fixed beforehand. Its measurements are mostly of small molecules, and its desorptions mostly of weakly bound ones, near 200 K. The 55 free-energy barriers to desorption from metals were 22% off, mostly too high, which passes, but is no better than guessing one value for all (rev-vdW-DF2 was 30% off, mostly too low, and misses). Without Au and Ag r²SCAN+rVV10's error is 32%, which would miss. The 31 on bare oxides and graphite were 18% off, which passes (rev-vdW-DF2 was 29% off, and misses). The 20 prefactors of desorption were 1.5 decades off, mostly too high, which only just passes, but is no better than guessing one value for all. The 16 free-energy barriers to a first reaction on metals were 26% off, mostly too low, which misses (rev-vdW-DF2 was 26% off, mostly too low, and misses). The 14 free-energy barriers to a layer's decomposition on metals were 51% off, mostly too high, which misses, and is no better than guessing one value for all (rev-vdW-DF2 was 50% off, and misses). The worst was four times too high, in a perfect layer that left its fragments no free site, and 3 more layers gave no value. The 10 chances that a precursor reacts at a collision were 4.2 decades off, too high in 8, which misses, and is no better than guessing one value for all (rev-vdW-DF2 was 4.0 decades off, too high in 8, and misses). About half of those references are our estimates from the dose that saturates a face, whereas the calculation is for its best site. The 12 chances that H₂ or CH₄ reacts at a collision with a metal were 1.6 decades off, too high in 12, which passes (rev-vdW-DF2 was 1.0 decades off, too high in 10, and passes). The 43 full layers' densities were 27% off, which misses. On metals the outcome was right for 42 of 43 molecules that react on heating, and 18 of 27 that leave whole, which misses. Another 5 of its slowest cases hadn't ended. No rate was checked for a precursor of Mo, Ru or Hf, on a native oxide, or for any precursor on a layer.", "Of 30 random early layers that were searched again, twice as hard and from another seed, 28 (nine on conductors) were compared in r²SCAN+rVV10, as the other two had since been given another form. The full layer's count changed in 10 (36%), by one molecule in seven and by two in three, so its density is rough. At the same coverage the mean energy of adding moved by 0.05 eV on average (4% of its mean size), either way. The first molecule's moved by over 0.1 eV in five, and by 0.69 eV (32%) at most.", "Every molecule takes one form, that of the first on the clean face, and counts only if it lies about as close to the face as that. Later reactions, such as further bonds to the face or cross-links, are left out, as are the barriers to adding each molecule. The cell holds a whole number of molecules, so the density comes in steps of 0.56 per nm². A real layer has disorder and gaps that so small a cell can't show.", "Energies are electronic ones, extrapolated to no smearing, with no zero-point, thermal or entropy terms and no spin–orbit coupling. They hold for this slab and coverage, and the slab's size wasn't varied for this case.", "These are calculated steps on ideal slabs, and no forecast of whether or where a film grows, even where the methods agree. A rule that we built on such steps called 22 of 50 published cases of selective deposition rightly (44%), where always saying “no selectivity” gets 25."], "doubts": ["Some of these results are doubtful; see the notes after them."], "coverages": {"about": "An energy of adding is the equation's, for each molecule that was added since the row before, and is negative where that is favourable. Heights are those of each molecule's top atom above the clean face's four highest heavy atoms. The hidden share and the widest opening (a circle's diameter) are of the molecules' van der Waals spheres, seen from straight above. The spacing is the mean distance to the nearest molecule's foot. Charges are Bader's, for each molecule's largest fragment. All but the energies are r²SCAN+rVV10's.", "in_order": [{"molecules": 0, "per_nm2": 0.0, "dipole_e_Å": -0.25, "work_function_eV": 2.81}, {"molecules": 1, "per_nm2": 0.6, "energy_of_adding_eV": {"r²SCAN+rVV10": -1.99, "rev-vdW-DF2": -1.69, "optB88-vdW": -1.97, "RPBE": 0.05}, "bonds_to_the_face": {"S–Ti": {"for_each_molecule": 2.0, "mean_Å": 2.68}}, "heights_Å": [4.4], "spacing_Å": 13.4, "hidden_share": 0.31, "widest_opening_Å": 8.6, "charge_e": -0.69, "dipole_e_Å": -0.41, "work_function_eV": 2.96}, {"molecules": 2, "per_nm2": 1.1, "bonds_to_the_face": {"S–Ti": {"for_each_molecule": 1.0, "mean_Å": 2.43}}, "heights_Å": [4.4, 4.5], "spacing_Å": 6.7, "hidden_share": 0.63, "widest_opening_Å": 4.5, "charge_e": -0.66, "dipole_e_Å": -0.62, "work_function_eV": 3.15}, {"molecules": 3, "per_nm2": 1.7, "bonds_to_the_face": {"S–Ti": {"for_each_molecule": 1.3, "mean_Å": 2.54}}, "heights_Å": [4.4, 4.4, 4.5], "spacing_Å": 4.5, "hidden_share": 0.91, "widest_opening_Å": 1.8, "charge_e": -0.63, "dipole_e_Å": -0.68, "work_function_eV": 3.22}, {"molecules": 4, "per_nm2": 2.2, "bonds_to_the_face": {"S–Ti": {"for_each_molecule": 1.5, "mean_Å": 2.56}}, "heights_Å": [4.4, 4.4, 7.8, 8.6], "spacing_Å": 4.9, "hidden_share": 0.96, "widest_opening_Å": 0.7, "charge_e": -0.6, "dipole_e_Å": -0.92, "work_function_eV": 3.46}, {"molecules": 6, "per_nm2": 3.4, "bonds_to_the_face": {"S–Ti": {"for_each_molecule": 2.0, "mean_Å": 2.63}}, "heights_Å": [8.6, 8.6, 8.8, 8.8, 8.8, 8.8], "spacing_Å": 4.3, "hidden_share": 1.0, "widest_opening_Å": 0.1, "charge_e": -0.55, "dipole_e_Å": -1.19, "work_function_eV": 3.75}, {"molecules": 7, "per_nm2": 3.9, "bonds_to_the_face": {"S–Ti": {"for_each_molecule": 2.0, "mean_Å": 2.62}}, "heights_Å": [9.1, 9.3, 9.6, 10.1, 10.9, 10.9, 11.0], "spacing_Å": 4.1, "hidden_share": 1.0, "widest_opening_Å": 0.1, "charge_e": -0.54, "dipole_e_Å": -1.14, "work_function_eV": 3.7}, {"molecules": 8, "per_nm2": 4.5, "bonds_to_the_face": {"S–Ti": {"for_each_molecule": 2.0, "mean_Å": 2.58}}, "heights_Å": [10.3, 10.3, 10.3, 10.3, 11.2, 11.2, 11.2, 11.2], "spacing_Å": 3.5, "hidden_share": 1.0, "widest_opening_Å": 0.0, "charge_e": -0.52, "dipole_e_Å": -1.01, "work_function_eV": 3.56}, {"molecules": 9, "per_nm2": 5.0, "bonds_to_the_face": {"S–Ti": {"for_each_molecule": 2.0, "mean_Å": 2.62}}, "heights_Å": [10.9, 11.4, 11.6, 12.0, 12.2, 12.2, 12.2, 12.2, 12.2], "spacing_Å": 4.2, "hidden_share": 1.0, "widest_opening_Å": 0.2, "charge_e": -0.52, "dipole_e_Å": -1.18, "work_function_eV": 3.77}, {"molecules": 10, "per_nm2": 5.6, "is": "the full layer", "bonds_to_the_face": {"S–Ti": {"for_each_molecule": 2.0, "mean_Å": 2.61}}, "heights_Å": [12.3, 12.3, 12.3, 12.3, 12.3, 12.3, 12.3, 12.3, 12.3, 12.3], "spacing_Å": 4.2, "hidden_share": 1.0, "widest_opening_Å": 0.0, "charge_e": -0.52, "dipole_e_Å": -1.14, "work_function_eV": 3.75}]}, "full_layer": {"criterion": "By our own criterion the layer is full once further molecules would each gain over 1.0 eV less than the first, on average. That is, roughly and within bounds of our own, how much more weakly a molecule could bind and still be taken up and stay at 200 °C.", "molecules": 10, "per_nm2": 5.6, "count_by_each_method_among_the_listed_coverages": {"r²SCAN+rVV10": 10, "rev-vdW-DF2": 10, "optB88-vdW": 10}}, "values": [{"quantity": "the energy of adding the first molecule", "eV": {"r²SCAN+rVV10": -1.99, "rev-vdW-DF2": -1.69, "optB88-vdW": -1.97, "RPBE": 0.05}, "agreement": "The slab's 3 methods with dispersion agree on the sign, and span 0.30 eV, or 15% of r²SCAN+rVV10's value. RPBE, without dispersion, has the opposite sign to r²SCAN+rVV10."}, {"quantity": "the mean energy of adding a molecule, up to the full layer", "eV": {"r²SCAN+rVV10": -1.81, "rev-vdW-DF2": -1.62, "optB88-vdW": -1.99, "RPBE": 0.43}, "agreement": "The slab's 3 methods with dispersion agree on the sign, and span 0.37 eV, or 20% of r²SCAN+rVV10's value. RPBE, without dispersion, has the opposite sign to r²SCAN+rVV10."}], "notes": ["On a 3×3 mesh of k-points, r²SCAN+rVV10 moves the first molecule's energy by -0.05 eV (2%).", "On a 3×3 mesh of k-points, r²SCAN+rVV10 moves the full layer's mean energy by -0.02 eV (1%)."], "structure": {"about": "The full layer as r²SCAN+rVV10 relaxed it, in Å, without the hydrogens on carbon. The vacuum lies along +z.", "cell_in_the_plane": [[13.36, 0.0], [0.0, 13.36]], "molecules": ["C 8.61 -3.89 23.92; C 7.96 -3.28 22.68; C 8.95 -2.99 21.56; C 8.29 -2.40 20.32; C 9.27 -2.08 19.20; C 8.61 -1.47 17.97; C 9.61 -1.11 16.88; C 8.97 -0.43 15.68; S 10.24 0.15 14.51", "C 9.95 0.12 23.92; C 9.30 0.73 22.68; C 10.28 1.02 21.56; C 9.62 1.61 20.32; C 10.60 1.93 19.20; C 9.94 2.54 17.97; C 10.95 2.90 16.88; C 10.31 3.58 15.68; S 11.57 4.16 14.51", "C 7.27 5.46 23.92; C 6.63 6.07 22.68; C 7.61 6.36 21.56; C 6.95 6.95 20.32; C 7.93 7.27 19.20; C 7.27 7.88 17.97; C 8.28 8.24 16.88; C 7.63 8.92 15.68; S 8.90 9.50 14.51", "C -0.74 -5.22 23.92; C -1.38 -4.61 22.69; C -0.40 -4.32 21.56; C -1.06 -3.73 20.32; C -0.08 -3.41 19.20; C -0.74 -2.80 17.97; C 0.26 -2.44 16.88; C -0.38 -1.77 15.68; S 0.89 -1.18 14.51", "C 0.60 -1.21 23.92; C -0.05 -0.60 22.69; C 0.93 -0.31 21.56; C 0.27 0.28 20.32; C 1.25 0.60 19.20; C 0.59 1.21 17.97; C 1.60 1.56 16.88; C 0.95 2.24 15.68; S 2.22 2.82 14.51", "C 3.27 6.80 23.92; C 2.62 7.41 22.69; C 3.60 7.70 21.56; C 2.94 8.30 20.32; C 3.92 8.61 19.20; C 3.27 9.22 17.97; C 4.27 9.58 16.88; C 3.63 10.25 15.68; S 4.89 10.84 14.51", "C 4.60 -2.55 23.92; C 3.96 -1.94 22.69; C 4.94 -1.65 21.56; C 4.28 -1.06 20.32; C 5.26 -0.74 19.20; C 4.60 -0.13 17.97; C 5.60 0.22 16.88; C 4.96 0.90 15.68; S 6.23 1.49 14.51", "C 5.94 1.45 23.92; C 5.29 2.06 22.68; C 6.27 2.35 21.56; C 5.61 2.95 20.32; C 6.59 3.27 19.20; C 5.94 3.88 17.97; C 6.94 4.23 16.88; C 6.30 4.91 15.68; S 7.56 5.50 14.51", "C 1.93 2.80 23.92; C 1.29 3.41 22.69; C 2.27 3.70 21.56; C 1.61 4.29 20.32; C 2.59 4.61 19.20; C 1.93 5.22 17.97; C 2.93 5.57 16.88; C 2.29 6.25 15.68; S 3.56 6.83 14.51", "C 11.28 4.13 23.92; C 10.64 4.74 22.69; C 11.62 5.03 21.56; C 10.96 5.62 20.32; C 11.94 5.94 19.20; C 11.28 6.55 17.97; C 12.28 6.91 16.88; C 11.64 7.58 15.68; S 12.91 8.17 14.51"], "atoms_of_the_face_that_they_are_bonded_to": "Ti 0.01 -0.02 12.37; Ti 2.66 1.36 12.37; Ti 12.04 9.33 12.37; Ti 1.33 10.71 12.37; Ti 4.02 12.00 12.37; Ti 6.67 0.03 12.37; Ti 9.36 1.32 12.37; Ti -0.01 6.70 12.37; Ti 2.69 7.99 12.37; Ti 5.33 9.38 12.37; Ti 8.03 10.67 12.37; Ti 10.68 12.05 12.37; Ti 12.01 2.70 12.37; Ti 1.35 3.99 12.37; Ti 4.00 5.37 12.37; Ti 6.69 6.66 12.37; Ti 9.34 8.04 12.37; Ti 5.36 2.65 12.37; Ti 8.01 4.03 12.37; Ti 10.70 5.32 12.37"}, "notes_on_the_results": {"doubts": ["One more molecule wasn't tried, as the search stops at 20 molecules or 440 atoms, so the layer may not be full."]}, "run_times": ["search for a layer's packing with the learned potential PET-MAD and D3(BJ), 10 runs (186 to 420 atoms): 666 to 3,949 s each on 32 vCPUs (AMD EPYC).", "r²SCAN+rVV10 relaxation, with the learned potential PET-MAD choosing the steps, 2 runs (160 atoms): 354 to 359 s each on 16 vCPUs (AMD EPYC, Intel Xeon).", "r²SCAN+rVV10 single point, with a search for lower electronic states, 2 runs (160 atoms): 1,209 to 1,406 s each on 16 vCPUs (AMD EPYC).", "anneals by molecular dynamics, and relaxations with a learned potential, and not DFT, 9 runs (186 to 420 atoms): 159 to 315 s each on one shared H100.", "r²SCAN+rVV10 start of a relaxation, with the learned potential PET-MAD choosing the steps, 5 runs (186 atoms): 224 to 874 s each on 16 vCPUs (AMD EPYC, Intel Xeon).", "a run of the DFT code that needed more memory (186 atoms): 1,113 s on 16 vCPUs (AMD EPYC).", "r²SCAN+rVV10 single point, with a search for lower electronic states, 12 runs (160 to 420 atoms): 1,107 to 3,507 s each on 32 vCPUs (Intel Xeon).", "r²SCAN+rVV10 start of a relaxation, with the learned potential PET-MAD choosing the steps, 40 runs (212 to 420 atoms): 144 to 1,174 s each on 32 vCPUs (AMD EPYC, Intel Xeon).", "r²SCAN+rVV10 relaxation of a molecule in the DFT code, with the learned potential PET-MAD choosing the steps, 2 runs (2 to 27 atoms): 13 to 75 s each on 8 vCPUs (AMD EPYC, Intel Xeon).", "r²SCAN+rVV10 single point of a molecule in the DFT code, with a search for lower electronic states, 2 runs (2 to 27 atoms): 14 to 110 s each on 8 vCPUs (AMD EPYC, Intel Xeon).", "search for a layer's weakest molecule with the learned potential PET-MAD and D3(BJ) (420 atoms): 449 s on 16 vCPUs (Intel Xeon).", "r²SCAN+rVV10 relaxation, with the learned potential PET-MAD choosing the steps (394 atoms): 424 s on 32 vCPUs (AMD EPYC).", "rev-vdW-DF2 single point, with a search for lower electronic states, 2 runs (160 to 186 atoms): 1,616 to 2,485 s each on 16 vCPUs (Intel Xeon).", "optB88-vdW single point, with a search for lower electronic states, 2 runs (160 to 186 atoms): 1,319 to 2,802 s each on 16 vCPUs (Intel Xeon).", "RPBE single point, with a search for lower electronic states, 2 runs (160 to 186 atoms): 1,002 to 1,800 s each on 16 vCPUs (Intel Xeon).", "rev-vdW-DF2 single point, with a search for lower electronic states, 9 runs (212 to 420 atoms): 208 to 794 s each on 32 vCPUs (AMD EPYC, Intel Xeon).", "optB88-vdW single point, with a search for lower electronic states, 9 runs (212 to 420 atoms): 378 to 1,834 s each on 32 vCPUs (AMD EPYC, Intel Xeon).", "RPBE single point, with a search for lower electronic states, 9 runs (212 to 420 atoms): 240 to 1,249 s each on 32 vCPUs (AMD EPYC, Intel Xeon).", "rev-vdW-DF2 single point of a molecule in the DFT code, with a search for lower electronic states, 2 runs (2 to 27 atoms): 14 to 62 s each on 8 vCPUs (AMD EPYC).", "optB88-vdW single point of a molecule in the DFT code, with a search for lower electronic states, 2 runs (2 to 27 atoms): 14 to 50 s each on 8 vCPUs (AMD EPYC).", "RPBE single point of a molecule in the DFT code, with a search for lower electronic states, 2 runs (2 to 27 atoms): 7 to 39 s each on 8 vCPUs (AMD EPYC).", "r²SCAN+rVV10 single point, with a search for lower electronic states (420 atoms): 2,394 s on 60 vCPUs (AMD EPYC)."]}